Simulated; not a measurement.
{"material": "amorphous SiO₂/largely crystalline HfO₂ with an oxide layer of 50% In and 50% Nb, at 10.9×10¹⁴ cations/cm²", "family": "thinner and thicker dipole layers between amorphous silica and largely crystalline hafnia", "design": {"dopant": "Nb", "codopant": "In", "share": 50, "cations": 12}, "added_cations_1e14_per_cm2": {"In": 5.44, "Nb": 5.44}, "method": "Learned potentials made this structure. NEP89 quenched the two films, and PET-MAD relaxed them, and then, with every mass set to 25 u, melted the middle of the stack at 5000 K, held it at 3200 K for 4.5 ps, cooled it to 1400 K in 9 ps and then to 100 K, and relaxed it. r²SCAN at 500 eV (PAW, Γ point, dipole correction) then relaxed it for up to 12 steps, towards 0.12 eV/Å. Atoms tagged 0 stayed where the potentials put them, and those tagged 2 moved as one body. The undoped stacks' and crystalline oxides' values were calculated beforehand in the DFT code, with the same PAW files. A threshold shift is the vacuum step of a blank, which is the same stack with a layer of HfO₂, less this stack's. The blank's layer has as many cations as this one. What HSE06 adds to the blank is taken from a blank with eight. No cell was tested for whether bonds still join the silica to the hafnia.", "check_against_measurements": "At this dose the method failed its check. With La, Al and Y, mean shifts from the blank were 0.37 V off, where predicting no shift gives 0.29, though the three came out in the measured order. From the stack with no layer, which wasn't the check's zero, they were 0.20 V off. The measured values were interpolated or scaled from other doses, and the other elements and quantities are unchecked at this one. No measured shift was compared for In. No measured shift was compared for Nb.", "limits": "There is no silicon channel, gate metal or fixed charge, and the layer was put at the interface by hand. The potentials have no explicit long-range electrostatics. PET-MAD's energies favour large dipoles more than r²SCAN's do, so it probably exaggerates differences between layers. The slab's free faces can set its gap. The melt's height is fixed by an assumed volume for each oxide, which the added thickness mostly repeats.", "note": "This is one small glass. Its step scatters from glass to glass by 0.6 to 1.2 V, depending on the layer, so only the mean of many is a prediction. A state's shares are as the DFT code divides it among the atoms, and another division would give other shares.", "zero_of_the_shifts": "The blank only adds HfO₂ to HfO₂, which should shift nothing, yet its vacuum step lies 0.41 ± 0.05 V from that of the stack with no layer, for an unknown cause. So the zero of these shifts is unsure by about that much, and those from the blank were mostly more negative than the measured ones. This layer's mean shift is negative from the blank and positive from the stack with no layer, so the calculation doesn't show which way it moves a threshold.", "threshold_shift_of_all_cells_V": {"mean": -0.185, "standard_error": 0.071, "cells": 127, "mean_from_the_stack_with_no_layer": 0.226}, "r2SCAN": {"vacuum_step_hafnia_less_silica_eV": -0.81, "slab_gap_eV": 2.778, "highest_filled_state_shares": {"Si": 0.0, "O": 0.94, "Hf": 0.03, "Nb": 0.01, "In": 0.02}, "lowest_empty_state_shares": {"Si": 0.01, "O": 0.38, "Hf": 0.02, "Nb": 0.47, "In": 0.12}, "threshold_shift_V": -0.236, "largest_force_left_eV_per_angstrom": 0.104, "dopants": {"In": {"effective_coordination_number": 4.9, "oxygen_bond_angstrom": 2.141, "share_of_its_oxygens_on_Si": 0.24, "share_of_its_oxygens_on_Hf": 0.4}, "Nb": {"effective_coordination_number": 4.76, "oxygen_bond_angstrom": 1.929, "share_of_its_oxygens_on_Si": 0.19, "share_of_its_oxygens_on_Hf": 0.31}}, "Si_O_Si_bridges": 43, "oxygens_on_one_Si": 10, "O_O_bonds": 0}, "structure_from_the_learned_potentials": {"cell_angstrom": [10.5, 10.5, 31.0], "elements": "Si O O Si Si Si Si O O Si Si O Si O O O O O O Si O O Si O O O O Si O Si O Si O O O O O O Si O O O Si O Si O Si Si O Si O Si Si O O Si O O O O O O O Si O Si O O O O O O O O O Hf Hf Hf O O O Hf O Hf O Hf O Hf Hf Hf O O O Hf O O Hf Hf O O Hf Hf O O O Hf O O Hf O O Hf O O O O O Hf Hf O O Hf O O Hf O O Hf Hf O O O O O O O O O O O Hf O O O Nb O O O Nb Nb O O Nb O Nb O O O O O O O Nb O In O O O O O O O O In In O In O In In", "tags": "000110000011010101110110011001011111011101001111100011011110010010101010121212222212222122112112112121211122111211212122112212222111211211211122111111111111111111111111111111111111", "positions_angstrom": [[0.76, 0.581, 5.989], [4.452, 4.374, 8.155], [8.65, 3.185, 6.878], [6.856, 6.569, 17.339], [10.221, 4.822, 10.494], [4.683, 7.5, 6.689], [5.706, 1.906, 6.082], [0.191, 9.733, 6.696], [2.17, 0.05, 5.337], [8.631, 1.666, 6.289], [6.189, 7.035, 10.713], [4.629, 6.814, 10.336], [9.533, 9.768, 7.839], [8.299, 0.135, 13.999], [4.379, 6.017, 6.076], [1.026, 3.988, 11.027], [1.183, 1.844, 6.915], [1.616, 0.233, 10.858], [9.156, 4.576, 11.67], [8.212, 0.885, 12.578], [5.341, 3.475, 5.817], [5.673, 10.193, 9.496], [6.643, 5.769, 13.464], [3.704, 10.429, 7.592], [3.813, 7.754, 8.045], [3.324, 0.617, 16.826], [0.072, 6.4, 10.376], [9.352, 4.511, 7.482], [2.787, 3.875, 6.178], [2.429, 3.706, 11.768], [4.206, 8.718, 5.698], [8.964, 3.78, 13.061], [10.167, 9.985, 9.301], [8.008, 4.862, 13.947], [8.045, 2.486, 12.775], [6.859, 0.474, 11.772], [7.197, 1.58, 5.539], [6.238, 8.513, 11.386], [3.216, 4.364, 9.198], [6.657, 5.976, 11.85], [8.646, 0.603, 7.532], [3.62, 4.092, 10.742], [1.56, 3.396, 7.126], [2.054, 3.38, 8.671], [3.329, 7.169, 9.448], [4.271, 3.585, 17.281], [0.992, 7.484, 11.149], [3.07, 0.872, 11.094], [2.227, 8.055, 10.227], [7.62, 7.162, 7.837], [9.89, 1.242, 5.296], [4.726, 0.668, 8.622], [5.746, 10.024, 11.126], [2.663, 2.118, 12.111], [8.622, 8.436, 7.834], [0.086, 10.194, 10.839], [7.119, 6.89, 9.381], [3.761, 1.418, 9.72], [1.858, 9.959, 20.717], [9.582, 4.357, 9.078], [0.354, 4.46, 6.847], [0.082, 8.746, 11.564], [4.675, 0.869, 5.362], [4.265, 4.461, 6.531], [9.549, 0.636, 11.646], [3.661, 10.243, 5.967], [2.524, 5.813, 9.126], [8.454, 5.859, 7.253], [5.996, 1.369, 17.78], [5.608, 1.663, 7.699], [2.452, 4.395, 13.246], [6.298, 7.531, 6.95], [10.311, 1.855, 18.25], [6.585, 1.591, 25.702], [7.828, 8.511, 20.949], [5.147, 1.59, 24.176], [6.278, 1.614, 20.419], [10.403, 5.085, 24.172], [6.26, 10.339, 23.889], [9.03, 5.084, 25.64], [3.734, 6.845, 23.696], [10.397, 1.59, 24.173], [8.501, 1.905, 16.093], [5.145, 8.591, 24.182], [3.732, 10.343, 23.693], [7.733, 10.338, 25.274], [8.992, 3.33, 23.688], [3.839, 6.724, 21.454], [7.735, 6.838, 25.274], [7.736, 3.335, 25.272], [3.47, 5.496, 15.714], [3.41, 8.689, 15.815], [3.774, 8.595, 25.654], [0.808, 1.239, 20.06], [7.956, 10.052, 16.974], [8.985, 6.84, 23.689], [3.584, 10.442, 21.525], [8.743, 10.312, 21.603], [1.333, 8.59, 25.701], [9.779, 4.708, 17.184], [2.483, 6.84, 25.278], [8.892, 3.367, 21.461], [6.268, 3.338, 23.88], [10.134, 1.484, 21.828], [10.172, 6.893, 20.114], [3.606, 3.278, 21.62], [1.019, 3.338, 23.881], [6.591, 5.086, 25.702], [3.902, 1.833, 18.225], [2.366, 1.753, 21.542], [7.452, 3.198, 19.93], [2.484, 3.338, 25.275], [0.323, 8.88, 15.848], [4.534, 8.612, 21.921], [1.012, 6.84, 23.888], [5.454, 7.143, 16.66], [1.01, 10.341, 23.887], [8.908, 6.972, 21.609], [2.48, 10.341, 25.278], [9.026, 8.59, 25.644], [6.516, 7.244, 14.148], [8.223, 9.117, 18.823], [3.776, 1.59, 25.65], [3.741, 3.336, 23.692], [6.166, 4.861, 19.95], [6.26, 6.841, 23.89], [1.339, 5.087, 25.701], [10.397, 8.59, 24.174], [5.152, 5.087, 24.177], [10.053, 5.077, 22.134], [7.706, 5.354, 21.131], [10.062, 8.66, 22.17], [8.982, 10.34, 23.687], [6.668, 5.028, 17.876], [4.949, 1.578, 22.081], [6.586, 8.589, 25.704], [2.585, 4.958, 21.677], [7.434, 0.174, 19.835], [1.333, 1.593, 25.702], [7.638, 1.622, 21.923], [0.945, 8.511, 19.506], [5.107, 5.045, 21.937], [3.779, 5.089, 25.646], [9.026, 1.585, 25.647], [4.589, 3.805, 15.422], [4.467, 0.545, 19.8], [2.081, 7.907, 17.836], [2.202, 7.283, 20.561], [1.988, 9.73, 16.622], [0.636, 3.466, 17.892], [4.858, 3.216, 19.958], [5.789, 10.001, 15.244], [2.458, 6.214, 14.075], [5.415, 4.858, 13.968], [5.1, 8.24, 15.08], [1.603, 6.808, 12.47], [9.84, 8.226, 18.118], [7.101, 7.497, 18.61], [1.665, 5.089, 18.545], [6.333, 2.923, 15.619], [1.547, 3.3, 16.356], [4.569, 6.164, 19.552], [6.812, 0.942, 16.219], [10.452, 3.449, 20.147], [0.96, 5.334, 20.522], [9.893, 10.062, 19.926], [2.192, 2.438, 19.038], [4.233, 10.387, 11.705], [1.34, 10.256, 18.29], [3.9, 7.435, 13.754], [8.054, 6.442, 16.254], [10.263, 3.371, 13.894], [3.669, 2.492, 14.651], [3.305, 6.174, 17.796], [10.122, 6.908, 16.578], [1.016, 6.357, 15.141], [9.658, 0.093, 15.551], [1.147, 0.621, 15.243], [1.55, 2.486, 14.481], [8.064, 4.059, 16.237]]}, "structure_after_r2SCAN": {"cell_angstrom": [10.5, 10.5, 31.0], "elements": "Si O O Si Si Si Si O O Si Si O Si O O O O O O Si O O Si O O O O Si O Si O Si O O O O O O Si O O O Si O Si O Si Si O Si O Si Si O O Si O O O O O O O Si O Si O O O O O O O O O Hf Hf Hf O O O Hf O Hf O Hf O Hf Hf Hf O O O Hf O O Hf Hf O O Hf Hf O O O Hf O O Hf O O Hf O O O O O Hf Hf O O Hf O O Hf O O Hf Hf O O O O O O O O O O O Hf O O O Nb O O O Nb Nb O O Nb O Nb O O O O O O O Nb O In O O O O O O O O In In O In O In In", "tags": "000110000011010101110110011001011111011101001111100011011110010010101010121212222212222122112112112121211122111211212122112212222111211211211122111111111111111111111111111111111111", "positions_angstrom": [[0.76, 0.581, 5.989], [4.452, 4.374, 8.155], [8.65, 3.185, 6.878], [6.867, 6.516, 17.252], [10.232, 4.841, 10.479], [4.683, 7.5, 6.689], [5.706, 1.906, 6.082], [0.191, 9.733, 6.696], [2.17, 0.05, 5.337], [8.631, 1.666, 6.289], [6.183, 7.005, 10.7], [4.63, 6.754, 10.309], [9.533, 9.768, 7.839], [8.313, 0.131, 13.944], [4.379, 6.017, 6.076], [1.043, 4.013, 11.001], [1.183, 1.844, 6.915], [1.634, 0.207, 10.827], [9.17, 4.59, 11.648], [8.222, 0.872, 12.528], [5.341, 3.475, 5.817], [5.661, 10.173, 9.48], [6.67, 5.724, 13.427], [3.704, 10.429, 7.592], [3.813, 7.754, 8.045], [3.353, 0.514, 16.742], [0.075, 6.418, 10.342], [9.352, 4.511, 7.482], [2.787, 3.875, 6.178], [2.435, 3.708, 11.745], [4.206, 8.718, 5.698], [8.978, 3.748, 13.008], [10.181, 9.97, 9.289], [8.026, 4.812, 13.908], [8.041, 2.474, 12.685], [6.875, 0.44, 11.726], [7.197, 1.58, 5.539], [6.201, 8.483, 11.369], [3.217, 4.363, 9.193], [6.666, 5.937, 11.813], [8.646, 0.603, 7.532], [3.635, 4.08, 10.728], [1.56, 3.396, 7.126], [2.054, 3.38, 8.671], [3.332, 7.154, 9.441], [4.294, 3.483, 17.194], [1.011, 7.476, 11.136], [3.073, 0.862, 11.077], [2.244, 8.053, 10.216], [7.62, 7.162, 7.837], [9.89, 1.242, 5.296], [4.726, 0.668, 8.622], [5.743, 10.002, 11.107], [2.628, 2.11, 12.07], [8.622, 8.436, 7.834], [0.102, 10.182, 10.824], [7.12, 6.885, 9.371], [3.767, 1.423, 9.711], [1.898, 9.891, 20.611], [9.582, 4.357, 9.078], [0.354, 4.46, 6.847], [0.105, 8.74, 11.558], [4.675, 0.869, 5.362], [4.265, 4.461, 6.531], [9.566, 0.635, 11.607], [3.661, 10.243, 5.967], [2.517, 5.807, 9.112], [8.454, 5.859, 7.253], [6.029, 1.306, 17.709], [5.608, 1.663, 7.699], [2.49, 4.37, 13.227], [6.298, 7.531, 6.95], [10.357, 1.784, 18.146], [6.615, 1.514, 25.618], [7.889, 8.431, 20.845], [5.176, 1.513, 24.092], [6.317, 1.546, 20.354], [10.432, 5.008, 24.088], [6.289, 10.262, 23.805], [9.059, 5.007, 25.556], [3.763, 6.768, 23.613], [10.427, 1.513, 24.089], [8.523, 1.872, 16.035], [5.174, 8.514, 24.098], [3.761, 10.266, 23.61], [7.762, 10.262, 25.19], [9.021, 3.253, 23.605], [3.87, 6.653, 21.368], [7.765, 6.761, 25.19], [7.765, 3.258, 25.188], [3.475, 5.425, 15.652], [3.397, 8.55, 15.714], [3.803, 8.518, 25.57], [0.837, 1.168, 19.968], [8.001, 10.03, 16.89], [9.015, 6.763, 23.606], [3.612, 10.368, 21.437], [8.78, 10.234, 21.52], [1.363, 8.513, 25.617], [9.812, 4.65, 17.121], [2.512, 6.763, 25.195], [8.934, 3.285, 21.382], [6.298, 3.261, 23.797], [10.167, 1.411, 21.742], [10.213, 6.798, 20.025], [3.643, 3.204, 21.541], [1.048, 3.261, 23.797], [6.62, 5.009, 25.618], [3.934, 1.726, 18.141], [2.401, 1.686, 21.44], [7.492, 3.13, 19.863], [2.514, 3.261, 25.191], [0.318, 8.839, 15.762], [4.561, 8.538, 21.839], [1.041, 6.763, 23.804], [5.454, 7.045, 16.567], [1.039, 10.264, 23.804], [8.951, 6.891, 21.523], [2.51, 10.264, 25.194], [9.055, 8.513, 25.56], [6.564, 7.199, 14.106], [8.235, 9.073, 18.732], [3.805, 1.513, 25.566], [3.77, 3.259, 23.609], [6.199, 4.782, 19.876], [6.29, 6.764, 23.807], [1.368, 5.01, 25.617], [10.426, 8.514, 24.09], [5.181, 5.01, 24.093], [10.092, 4.994, 22.045], [7.734, 5.297, 21.048], [10.104, 8.588, 22.073], [9.011, 10.264, 23.603], [6.702, 4.973, 17.796], [4.974, 1.505, 22.002], [6.615, 8.512, 25.62], [2.623, 4.884, 21.604], [7.46, 0.105, 19.775], [1.362, 1.516, 25.619], [7.67, 1.549, 21.86], [0.963, 8.434, 19.433], [5.142, 4.977, 21.844], [3.808, 5.012, 25.562], [9.055, 1.508, 25.563], [4.596, 3.728, 15.347], [4.509, 0.458, 19.723], [2.056, 7.796, 17.743], [2.244, 7.207, 20.468], [2.003, 9.642, 16.526], [0.679, 3.398, 17.794], [4.892, 3.137, 19.875], [5.793, 9.947, 15.192], [2.496, 6.194, 14.046], [5.441, 4.817, 13.926], [5.124, 8.181, 15.006], [1.629, 6.765, 12.427], [9.847, 8.162, 18.055], [7.086, 7.484, 18.493], [1.747, 4.966, 18.481], [6.351, 2.858, 15.545], [1.568, 3.247, 16.24], [4.61, 6.095, 19.463], [6.829, 0.903, 16.136], [10.485, 3.36, 20.059], [1.002, 5.242, 20.434], [9.921, 10.004, 19.835], [2.226, 2.332, 18.928], [4.239, 10.386, 11.696], [1.351, 10.157, 18.189], [3.976, 7.369, 13.648], [8.077, 6.396, 16.183], [10.284, 3.307, 13.809], [3.709, 2.398, 14.569], [3.339, 6.113, 17.725], [10.147, 6.86, 16.514], [1.03, 6.318, 15.074], [9.685, 0.075, 15.499], [1.184, 0.545, 15.146], [1.586, 2.406, 14.385], [8.087, 4.01, 16.177]]}, "run_times": ["melt and quench of 2 cells with the learned potential PET-MAD, 64 runs (180 atoms): 2,372 to 5,645 s each on 4 vCPUs (AMD EPYC, Intel Xeon).", "r²SCAN relaxation, 128 runs (180 atoms): 135 to 1,018 s each on 16 vCPUs (AMD EPYC, Intel Xeon).", "HSE06 single point, 4 runs (180 atoms): 771 to 895 s each on 16 vCPUs (AMD EPYC)."]}